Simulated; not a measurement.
{"property": "core-level binding energies and their shifts (XPS)", "surface": "bare Cu(100)", "species": "SiMe3Cl (chlorotrimethylsilane), adsorbed whole. Its Cl is bonded to 1 Cu of the surface.", "structure_from": "r²SCAN+rVV10 in our DFT code relaxed it, after a search with a learned potential. It's the lowest structure found in which the adsorbate stays whole, and its reactions, which may lead lower, weren't searched for. In that functional it lies at -0.65 eV from the clean slab and the free adsorbate.", "series": ["Core levels after adsorption of trimethylsilyl compounds, Me3SiX, on bare Cu(100), changing the group X", "Core levels after adsorption of the methylchlorosilanes on bare Cu(100), changing the number of Cl", "Core levels after adsorption of SiMe3Cl on bare Cu, changing the face"], "slab": "The slab was cut from the bulk crystal, with 4 atomic layers. The lowest 2 are held at the bulk's places. Here its cell has 64 Cu, Si, 3 C, 9 H and Cl in all, on 1.01 nm², which makes 0.99 of the added species per nm².", "definition": "A binding energy is the energy that takes one electron out of that atom's core shell, with the other electrons relaxed and the nuclei held, as in the main line of an X-ray photoelectron spectrum (XPS). It counts from the Fermi level. For a shift from a gas, the clean face's work function is added. A shift is this line less the other, so that a positive one is a higher binding energy. Its initial-state part is the change in the depth of the shell's Kohn–Sham level without a hole, and its final-state part is the rest, which is negative where the hole is better screened. Satellites, multiplets and vibrations are left out.", "method": "Plane-wave PAW DFT in VASP 6.6.1, in r²SCAN, RPBE and PBEsol, all on that one structure, with a cutoff of 450 eV, real-space projectors, Gaussian smearing of 0.15 eV, a shifted 4×4 mesh, and the Coulomb kernel cut off across the vacuum. The PAW files are Cu, Si_GW, C, H and Cl_GW. Each energy is the difference of two self-consistent total energies, with and without the hole (ΔSCF). The hole is spherical and has no spin, and the rest of the core is frozen. The runs have no spin. The electron goes to the Fermi level. Our own classical correction, for a charge and its mirror image with the calculated dipole, takes out the repulsion of the hole's periodic images. Charges are Bader's, from critic2, and count the hole's own. They're only a rough guide to a shift, since a hole makes its atom's basin swell, and the border between two atoms of one element moves easily. So a species' gain of Bader electrons overstates what the hole draws from the slab, most of all where its atom is bonded to the surface. A bond here is a distance within about 0.4 Å of the sum of two covalent radii.", "scale": "The calculation gives only differences, so each functional is made to match one measured line of each element, which no shift depends on: Si 2p3/2 at 107.1 eV in SiH4 gas (our estimate from the 107.3 eV that Ozaki et al., 2016 give for Si 2p, which we take for the doublet's centre); Cl 2p3/2 at 207.39 eV in HCl gas (as given by Beach, 1985); C 1s at 290.84 eV in CH4 gas (as given by Wang and Chong, 2025); Cu 2p3/2 at 932.7 eV from the Fermi level in copper (as given by the X-Ray Data Booklet).", "known_errors": "Our lab check was on faces of metals, clean and with atoms or small molecules. r²SCAN missed 19 measured shifts of the substrate's own top atoms by 0.07 eV on average, or 20% of their mean size (RPBE by 0.06 eV and PBEsol by 0.06 eV), and by 0.1 at most, and had the right sign in 15 of the 15 of 0.2 eV or more. It missed 34 binding energies by 0.20 eV on average, or 0.05% (RPBE by 0.26 eV and PBEsol by 0.27 eV), and by 0.7 at most. In a change of those from one species or surface to another it missed by 0.29 eV, or 23% of the changes' mean size. That met our own marks. It had no case like this one, with such a species on this sort of substrate, so these values' errors may be larger. On the molecules by which we chose the PAW files, r²SCAN's shifts differed on average from those of all-electron PySCF, whose whole core relaxes, by 0.18 eV for Si (7%; 6 molecules; 0.11 eV in the final-state part alone), 0.09 eV for Cl (3%; 7 molecules; 0.03 eV in the final-state part alone), 0.05 eV for C (1%; 10 molecules; 0.03 eV in the final-state part alone) and 0.09 eV for Cu (16%; 3 molecules; 0.10 eV in the final-state part alone). In tests on Al, Cu or Ru, a line moved by 0.02 eV on average and 0.07 at most with the holes twice as far apart, at the same coverage (6 holes, in PBEsol); by 0.01 eV on average and 0.02 at most with a finer k-mesh (6 holes, in PBEsol); by 0.04 eV on average and 0.14 at most with a cutoff of 600 eV and exact projectors (6 holes, in r²SCAN). At the top of a tall species the holes' distance moved one by 0.11 eV. No thicker slab of a metal was tested. No shift of a surface species from a free molecule was checked against measurements, and such a one also has the error of the face's vacuum level. The lines are for this coverage, and include the field of the species in the other cells. In three PBEsol tests outside metals, a quarter of the coverage moved a line by 0.14 to 0.37 eV, or 14 to 27% of the species' change to the vacuum level. A line also depends on its structure: bonds 0.02 Å shorter moved one molecule's Hf 4f by 0.22 eV.", "substrate": {"about": "Its own lines are of a hole in a supercell of 64 atoms of the bulk crystal, at the slab's calculated lattice. The scales' crystals have lattices of their own, so even a pure metal's line can differ a little from the one that sets its scale.", "binding_energy_eV": {"Cu 2p3/2": {"r²SCAN": 932.8, "RPBE": 932.81, "PBEsol": 932.81}}, "clean_face's_work_function_eV": {"r²SCAN": 4.59, "RPBE": 4.37, "PBEsol": 4.68}, "work_function_with_the_species_in_r²SCAN_eV": 3.56}, "lines": [{"line": "Si 2p3/2", "atom": "Si1", "which_is": "Si in SiMe3Cl, bonded to 3 C and Cl", "atoms_like_it_with_itself": 1, "bond_lengths_ang": {"C": [1.85, 1.85, 1.86], "Cl": [2.12]}, "height_over_the_clean_face's_outermost_heavy_atom_ang": 3.8, "doubt": "With a hole in every cell the work function is under 2 eV, so the species probably draws too many electrons. In one such test, putting the holes twice as far apart cut those by 30%, and the line by 0.11 eV.", "binding_energy_eV": {"r²SCAN": 101.63, "RPBE": 101.54, "PBEsol": 101.45}, "shifts": [{"from": "free SiMe3Cl's Si bonded to 3 C and Cl", "eV": {"r²SCAN": -0.69, "RPBE": -0.89, "PBEsol": -0.77}, "initial-state_part_in_r²SCAN_eV": 1.07, "final-state_part_in_r²SCAN_eV": -1.76}], "in_r²SCAN": {"bader_charge_without_and_with_the_hole_e": [2.8, 1.78], "species'_gain_of_bader_electrons_with_the_hole": 0.49, "correction_for_the_hole's_images_already_included_eV": -0.13}}, {"line": "Cl 2p3/2", "atom": "Cl2", "which_is": "Cl in SiMe3Cl, bonded to Si, and to Cu of the surface", "atoms_like_it_with_itself": 1, "bond_lengths_ang": {"Si": [2.12], "surface Cu": [2.55]}, "height_over_the_clean_face's_outermost_heavy_atom_ang": 2.6, "binding_energy_eV": {"r²SCAN": 199.94, "RPBE": 199.92, "PBEsol": 199.8}, "shifts": [{"from": "free SiMe3Cl's Cl bonded to Si", "eV": {"r²SCAN": -0.8, "RPBE": -0.97, "PBEsol": -0.84}, "initial-state_part_in_r²SCAN_eV": 1.49, "final-state_part_in_r²SCAN_eV": -2.29}], "in_r²SCAN": {"bader_charge_without_and_with_the_hole_e": [-0.77, -0.1], "species'_gain_of_bader_electrons_with_the_hole": 0.3, "correction_for_the_hole's_images_already_included_eV": -0.09}}, {"line": "C 1s", "atom": "C3", "which_is": "C in SiMe3Cl, bonded to 3 H and Si", "atoms_like_it_with_itself": 3, "bond_lengths_ang": {"H": [1.09, 1.09, 1.1], "Si": [1.85]}, "height_over_the_clean_face's_outermost_heavy_atom_ang": 3.5, "doubt": "With a hole in every cell the work function is under 2 eV, so the species probably draws too many electrons. In one such test, putting the holes twice as far apart cut those by 30%, and the line by 0.11 eV.", "binding_energy_eV": {"r²SCAN": 284.58, "RPBE": 284.61, "PBEsol": 284.49}, "shifts": [{"from": "free SiMe3Cl's C bonded to 3 H and Si", "eV": {"r²SCAN": -0.98, "RPBE": -1.12, "PBEsol": -1.03}, "initial-state_part_in_r²SCAN_eV": 0.88, "final-state_part_in_r²SCAN_eV": -1.86}], "in_r²SCAN": {"bader_charge_without_and_with_the_hole_e": [-0.77, -1.47], "species'_gain_of_bader_electrons_with_the_hole": 0.32, "range_of_the_like_atoms'_initial-state_shifts_from_this_one_eV": [0.0, 0.15], "correction_for_the_hole's_images_already_included_eV": -0.14}}, {"line": "Cu 2p3/2", "atom": "Cu4", "which_is": "surface Cu bonded to 8 Cu, and to Cl of the species", "atoms_like_it_with_itself": 1, "bond_lengths_ang": {"Cu": "2.52 to 2.55", "species Cl": [2.55]}, "height_over_the_clean_face's_outermost_heavy_atom_ang": 0.1, "binding_energy_eV": {"r²SCAN": 932.49, "RPBE": 932.48, "PBEsol": 932.47}, "shifts": [{"from": "the substrate's own line", "eV": {"r²SCAN": -0.31, "RPBE": -0.33, "PBEsol": -0.34}, "initial-state_part_in_r²SCAN_eV": -0.59, "final-state_part_in_r²SCAN_eV": 0.28}], "in_r²SCAN": {"bader_charge_without_and_with_the_hole_e": [0.1, 0.58], "correction_for_the_hole's_images_already_included_eV": 0.0}}], "agreement_of_the_functionals": {"shifts_whose_sign_they_agree_on": 4, "shifts_whose_sign_they_disagree_on": 0, "their_mean_span": "0.14 eV, or 20% of the shifts' mean size"}, "clean_face's_top_atoms'_binding_energies_in_r²SCAN_eV": ["Cu bonded to 8 Cu, 0.0 Å deep: 932.43", "Cu bonded to 12 Cu, 1.7 Å deep: 932.76"], "structure": {"about": "In Å, with z along the outward normal. The atoms with lines are numbered, and the rest of the species and the slab's nearest atoms follow.", "cell_ang": [[10.07, 0.0, 0.0], [0.0, 10.07, 0.0], [0.0, 0.0, 22.0]], "atoms": ["Si1 0.00 0.00 0.00", "Cl2 1.24 -1.20 -1.24", "C3 -1.75 -0.45 -0.39", "Cu4 0.94 -0.92 -3.76", "H -2.44 0.08 0.28", "H -2.01 -0.16 -1.42", "H -1.93 -1.52 -0.29", "C 0.40 1.77 -0.39", "H -0.16 2.44 0.27", "H 1.46 1.98 -0.26", "H 0.12 2.02 -1.42", "C 0.48 -0.47 1.73", "H 1.54 -0.27 1.91", "H -0.10 0.10 2.45", "H 0.31 -1.53 1.92", "Cu -0.30 0.32 -5.57", "Cu -0.30 -2.18 -5.57", "Cu 2.20 -2.18 -5.56", "Cu 2.20 0.32 -5.57", "Cu -1.59 -0.93 -3.86", "Cu 0.95 1.61 -3.86", "Cu 0.95 -3.47 -3.85", "Cu 3.49 -0.93 -3.85", "Cu -1.57 1.59 -3.86", "Cu 5.98 -0.93 -3.85", "Cu 0.95 -5.96 -3.85", "Cu -1.57 -3.45 -3.85", "Cu 3.47 1.59 -3.85", "Cu 3.47 -3.45 -3.85"]}, "run_times": ["the ground state of a slab in VASP, in PBEsol and then RPBE and then r²SCAN (78 atoms): 3,037 s on 16 vCPUs (Intel Xeon).", "a core hole of a slab in VASP, in PBEsol and then RPBE and then r²SCAN, 4 runs (78 atoms): 2,256 to 3,910 s each on 16 vCPUs (AMD EPYC, Intel Xeon)."]}